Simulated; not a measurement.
{"formula": "InB4O7", "space_group": "Pmn2_1", "property": "Bader charges", "method": {"name": "r²SCAN, with Bader's analysis of the density", "program": "our DFT code", "known_error": "In our tests on over 100 crystals, our DFT code's and VASP's mean charges of an element differed by 0.01 e in the median, and by about 0.3 e at most, in perchlorates, where our DFT code's match a calculation with all the electrons."}, "notes": ["A Bader charge is not an oxidation state: in a salt it's usually smaller, and in an alloy it also counts how the atoms share the space.", "Our own script averages the atoms' charges, and gives any maximum of the density on a bond between two like atoms of a non-metal or metalloid to those atoms.", "The remaining notes are on the crystal's structure and ground state.", "r²SCAN can choose the wrong magnetic order, or give one to a crystal that really has none."], "caution": "The crystal's structure or ground state is in some doubt; see the notes after the results.", "structure": {"cell": {"a": 10.82, "b": 4.431, "c": 4.216}, "sites": [["In", "2a", 0, 0.1582, 0], ["B", "4b", 0.122, 0.6712, 0.4372], ["B", "4b", 0.2487, 0.825, 0.9085], ["O", "2a", 0, 0.767, 0.3272], ["O", "4b", 0.1364, 0.7303, 0.7692], ["O", "4b", 0.1426, 0.357, 0.3552], ["O", "4b", 0.2199, 0.8688, 0.2636]], "relaxed_in": "r²SCAN", "starting_structure": "a calculated one from the Alexandria database"}, "values": {"mean_charges_e": {"In": 1.48, "B": 2.44, "O": -1.61}, "mean_basin_volumes_Å3": {"In": 16.9, "B": 1.2, "O": 11.4}}, "ground_state": {"method": "r²SCAN", "program": "our DFT code", "energy_above_hull_meV_per_atom": 76, "magnetic_order": "antiferromagnetic"}, "notes_on_the_results": {"notes": ["The remaining notes are on the crystal's structure and ground state.", "Where a spin is spread over several atoms, as here, the gap in r²SCAN was typically about half of HSE06's in our tests."]}, "run_times": {"this_property": ["Our DFT code, r²SCAN single point with Bader charges (48 atoms, 108 k-points, spin-polarised): 73 s on 16 vCPUs (AMD EPYC)."]}}